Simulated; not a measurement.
{"formula": "La8RuGe2", "space_group": "C2/m", "property": "Mössbauer parameters", "of": {"nucleus": "99Ru"}, "method": {"name": "r²SCAN", "program": "dft", "known_error": "In our tests its isomer shifts missed 11 measured ones by 0.06 mm/s on average, of a range of 1.9."}, "notes": ["The parameters are for atoms at rest. Velocities are for the γ ray of 89.4 keV. The coupling is eQVzz, for the excited level's tabulated quadrupole moment Q of +231 mb (Stone, IAEA, INDC(NDS)-0833, 2021).", "The hyperfine field rests on the calculated magnetic order, leaves out its orbital and dipolar parts, which can be as large, and isn't given as a value. In our tests on two oxides, with parallel spins, it was 0.9 and 2.9 times the measured one.", "The isomer shift is against Ru metal, from the density at the nucleus by a straight line that is fitted to the measured shifts of 11 sites. Four of those are complex ions, which we calculated in salts of our own choice. We haven't compared this nucleus's calculated couplings with measured ones.", "The gradients are those of the magnetic state, whose order, uneven filling of the orbitals or slight distortion can give a site a gradient or an asymmetry that the structure's symmetry forbids."], "caution": "The crystal's structure or ground state is in some doubt; see the notes after the results.", "values": {"sites": {"Ru": {"isomer_shift_mm_per_s": 0.28, "quadrupole_coupling_mm_per_s": -0.49, "Vzz_1e21_V_per_m2": -6.35, "asymmetry": 0.22, "Vzz_axis": "at 54° to its shortest bond (to La)", "contact_hyperfine_field_T": null}}}, "structure": {"cell": {"a": 18.679, "b": 4.497, "c": 8.302, "beta": 98}, "sites": [["La", "4i", 0.0935, 0, 0.5021], ["La", "4i", 0.155, 0, 0.0015], ["La", "4i", 0.2836, 0, 0.6485], ["La", "4i", 0.4947, 0, 0.2119], ["Ru", "2a", 0, 0, 0], ["Ge", "4i", 0.3225, 0, 0.2636]], "relaxed_in": "r²SCAN", "starting_structure": "a calculated one from the Alexandria database"}, "ground_state": {"method": "r²SCAN", "program": "dft", "energy_above_hull_meV_per_atom": 94, "magnetic_order": "antiferromagnetic", "kind_of_order_is_decided_in_this_method": false}, "notes_on_the_results": {"notes": ["At Ru the calculation gives a contact hyperfine field of zero.", "By Löwdin's projections, Ru's d orbitals hold 7.52 electrons, and dxy + dx²−y² − (dxz + dyz)/2 − dz² is −0.03, with z along the axis of Vzz. These counts move charge from anions to cations, so they compare only between sites with like neighbours, and to about 0.03 electron. A positive imbalance makes Vzz more positive, but uneven p orbitals, which aren't counted, often outweigh it.", "The remaining notes are on the crystal's structure and ground state.", "Started from a learned potential's guess instead, DFT relaxes the crystal into another form, with space group C2/m and 33.43 Å³ per atom, which is 25 meV per atom lower, and which the energy above the hull doesn't count.", "The magnetic order is undecided, since the lowest states are too close to rank with confidence. DFT often gives a metal weak moments that the real one lacks, so this one's may not be real."]}, "run_times": {"this_property": ["r²SCAN single point with electric field gradients, 2 runs (22 atoms, spin-polarised): 2.8 min (140 k-points) and 6.2 min (288 k-points) on 16 vCPUs.", "r²SCAN single point (22 atoms, 144 k-points, spin-polarised): 3.7 min on 16 vCPUs (AMD EPYC).", "Together these used 3.4 vCPU-hours."]}}